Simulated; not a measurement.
{"formula": "Na2WO4", "space_group": "Fd-3m", "property": "a structure, formation energy and energy above competing phases from up to four learned potentials", "method": {"name": "a look by learned potentials, starting from the crystal as relaxed in r²SCAN", "program": "UPET 0.3.1; MACE 0.3.16; ASE 3.30", "run_in": "the learned potential PET-MAD", "as_run": ["Learned potentials relaxed the crystal again, with its symmetry kept, so the structure and all values here come from their relaxations and not from DFT's. They give no moments and no gap. This is PET-MAD's structure."], "in_general": "Up to four learned potentials, and not DFT, relax the crystal, its elements and its likeliest competing phases: PET-MAD 1.6 and PET-OMATPES, which learned r²SCAN, and PET-OMat and MACE-MPA-0, which learned PBE. The first that suits it gives the values. None has dispersion or tells magnetic orders apart. For nine in ten dense, nonmagnetic crystals, volume was within 1% of r²SCAN's, and energy above competing phases within 25 meV per atom. ASE relaxes each structure, and our own scripts compare their energies. A gas is taken as a solid, with a fixed correction to r²SCAN's gas in the potentials that learned that functional."}, "notes": ["potential | learned from | space group | volume (Å³ per atom) | formation energy (eV per atom) | height above the lowest mixture (meV per atom) | height above the formula's lowest other listed structure (meV per atom)", "Fixed settings of the potentials' relaxations of a crystal and its competing phases, unless a run says otherwise: BFGS moves the atoms and the cell together, in steps of up to 0.15 Å, until the forces are under 0.003 eV/Å or ten energies in a row lie within 0.04 meV per atom. It stops after 300 steps, or fewer in a cell of over 20 atoms, and has then settled only if its energy moved by under 2 meV per atom in the last fifth of those steps."], "values": {"volume_in_a_learned_potential_at_its_own_relaxed_structure_in_Å³_per_atom": 13.32, "formation_energy_in_a_learned_potential_at_its_own_relaxed_structures_in_eV_per_atom": -2.348, "energy_above_competing_phases_in_a_learned_potential_at_its_own_relaxed_structures_in_meV_per_atom": -81}, "structure": {"origin_choice": 2, "cell": {"a": 9.089}, "sites": [["Na", "16c", 0, 0, 0], ["W", "8b", 0.375, 0.375, 0.375], ["O", "32e", 0.2617, 0.2617, 0.2617]], "relaxed_in": "r²SCAN", "starting_structure": "a measured one from the Crystallography Open Database"}, "notes_on_the_results": {"notes": ["Learned potentials relaxed the crystal again, with its symmetry kept, so the structure and all values here come from their relaxations and not from DFT's. They give no moments and no gap. This is PET-MAD's structure.", "Relaxed Na₂WO₄: space group Fd-3m, 14 atoms in the primitive cell, 13.32 Å³ per atom, 5.23 g/cm³", "{\"group\": \"Fd-3m\", \"origin\": 2, \"cell\": {\"a\": 9.068}, \"sites\": [[\"Na\", \"16c\", 0, 0, 0], [\"W\", \"8b\", 0.375, 0.375, 0.375], [\"O\", \"32e\", 0.2614, 0.2614, 0.2614]]}", "Neighbours: Na has 6 O at 2.37 Å [NaO₆ octahedron, angles 85 to 95°]. W has 4 O at 1.78 Å [WO₄ tetrahedron]. O has 1 W at 1.78 Å and 3 Na at 2.37 Å. The shortest Na–Na distance is 3.21 Å, Na–W 3.76 Å and W–W 3.93 Å.", "PET-MAD | r²SCAN | Fd-3m | 13.32 | −2.348 | −81 | −35", "PET-OMATPES | r²SCAN | Fd-3m | 13.36 | −2.306 | −73 | −28", "PET-OMat | PBE | Fd-3m | 14.25 | not given | not given | 25", "MACE-MPA-0 | PBE | Fd-3m | 14.30 | not given | not given | 9", "Each potential's energies are on its own scale. It relaxed the elements too, and the listed phases that were likeliest to compete: 3 compounds of other formulas and 2 other structures of this formula. In PET-MAD the energy above these competing phases is −81 meV per atom, which is the height above the mixture.", "PET-OMat and MACE-MPA-0 learned the oxides and fluorides of W with a Hubbard U and the metal without, so those energies can't be compared. Given the above, the following numbers count as no result, and can be far off. PET-OMat gave a formation energy of −1.191 eV per atom and a height of −17 meV per atom above the lowest mixture. MACE-MPA-0 gave a formation energy of −1.144 eV per atom and a height of −43 meV per atom above the lowest mixture.", "In PET-MAD, the lowest mixture is 52% Na₂W₂O₇ (from the Materials Project, space group Cmce) and 48% Na₄WO₅ (from the Materials Project, space group P-1), by atoms. In PET-OMATPES, PET-OMat and MACE-MPA-0, it is 52% Na₂W₂O₇ (from the Materials Project, space group Cmc2_1) and 48% Na₄WO₅ (from the Materials Project, space group P-1), by atoms. In each potential, the formula's lowest other listed structure is Na₂WO₄ (structure by analogy, space group C2/c).", "Relaxing the crystal took 5 steps in PET-MAD, 6 steps in PET-OMATPES (from PET-MAD's result), 8 steps in PET-OMat and 8 steps in MACE-MPA-0."]}, "run_times": {"this_calculation": ["The learned potentials MACE-MPA-0, PET-MAD, PET-OMat and PET-OMATPES, relaxation in each, 11 runs: from 16 s (1 atom) to 48 s (44 atoms) on 4 vCPUs (AMD EPYC), summing to 5.6 min."]}}